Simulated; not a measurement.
{"formula": "Ga4Sb3As", "space_group": "I-42m", "property": "band gap's change with temperature", "method": {"name": "the non-adiabatic theory of Allen, Heine and Cardona, with r²SCAN's electrons and harmonic phonons from displaced atoms in a supercell, and a learned potential's thermal expansion", "program": "VASP 6.6.1, with our DFT code for the Born charges, the electronic permittivity and the expansion's effect on the gap; UPET 0.3.1 for the learned potentials; phonopy 4.13.0 to test the phonons; and our own scripts for the force constants, the longest polar waves, Fröhlich's estimate and the expansion", "known_error": "In our tests on tetrahedral group IV, III–V and II–VI semiconductors, 12 slopes near 300 K were typically 12% off measurement, mostly too gentle, and 15 zero-point shifts 40% off (most against the values in Miglio et al., arXiv:2011.12765), mostly too large in size, but other crystals may err far more: in LiH the method missed nearly all of the gap's measured fall from 0 to 300 K."}, "notes": ["Each shift, and each change of the cell, is from the static crystal, whose atoms are at rest. A band edge's shift is positive upward in energy. The edges' wave vectors are the ground state's, and a real or warm crystal may order its valleys otherwise. Excitons, spin–orbit coupling and the phonons' anharmonicity are left out.", "The thermal expansion is by the quasi-harmonic approximation to first order, in the learned potential PET-OMAD, on a structure that the potential relaxed and DFT didn't. Its strains are put on the cell that is given, and DFT gives their effect on the gap.", "Such potentials' expansions are typically 10 to 20% off measurement, and sometimes far more, and they often err on which axis expands more.", "The phonons were calculated in one supercell, of 64 atoms and with one wave vector for its electrons, and interpolated to a mesh of 14×14×14, with a correction for longer polar waves.", "With Sb, spin–orbit coupling can change an edge and its shift.", "The vibrations are calculated without rVV10, in the cell that was relaxed with it.", "Fröhlich's binding, αħω, is what the field of the polar phonons alone would give a carrier at its band edge, and is only for comparison. Its mass is the square of the mean of √m over directions and over the edge's bands, a polar phonon's energy from the edge.", "The gap at 300 K is the ground state's gap without spin–orbit coupling plus the shift, so it has that gap's error.", "The remaining notes are on the crystal's structure and ground state.", "Without spin–orbit coupling, a narrow gap in r²SCAN+rVV10 of a compound of Sb, Te, Hg or Tl can be too wide as well as too narrow.", "With spin–orbit coupling a gap in r²SCAN+rVV10 is usually too narrow, so it needn't be nearer the real one than the gap without."], "values": {"slope_at_300_K_meV_per_K": -0.33, "zero_point_shift_meV": -45, "shift_at_300_K_meV": -112, "change_from_0_to_300_K_meV": -67, "band_gap_at_300_K_in_r²SCAN+rVV10_eV": 0.4, "by_vibrations_at_a_fixed_lattice": {"slope_at_300_K_meV_per_K": -0.19, "zero_point_shift_meV": -21, "shift_at_300_K_meV": -66}, "by_thermal_expansion": {"slope_at_300_K_meV_per_K": -0.13, "zero_point_shift_meV": -24, "shift_at_300_K_meV": -47}, "valence_edge_at_a_fixed_lattice": {"at": "Γ", "slope_at_300_K_meV_per_K": 0.12, "zero_point_shift_meV": 14, "shift_at_300_K_meV": 40}, "conduction_edge_at_a_fixed_lattice": {"at": "Γ", "slope_at_300_K_meV_per_K": -0.08, "zero_point_shift_meV": -7, "shift_at_300_K_meV": -25}, "frohlich_coupling": {"hole": 0.069, "electron": 0.023}, "frohlich_binding_meV": {"hole": 2, "electron": 1}, "frohlich_mass_m_e": {"hole": 0.3, "electron": 0.033}, "mean_electronic_permittivity": 14.5, "mean_static_permittivity": 15.9, "mean_polar_phonon_meV": 30, "mean_phonon_meV": 19, "rms_displacement_along_one_axis_pm": {"Ga": {"0 K": 4.4, "300 K": 10.2}, "As": {"0 K": 4.1, "300 K": 9.2}, "Sb": {"0 K": 3.8, "300 K": 9.4}}, "volume_change_in_a_learned_potential_percent": {"0 K": 0.36, "300 K": 0.68}, "axes_change_at_300_K_in_a_learned_potential_percent": {"a": 0.2, "c": 0.27}}, "measured": ["Measured on GaAs0.25Sb0.75 (alloy, F-43m): band gap 0.68 eV (polycrystal, 300 K, optical).", "Measured on GaAs0.25Sb0.75 (alloy): electronic permittivity 12.1 (film, 77 K, spectral thermal emittance).", "Measured on GaAs0.25Sb0.75 (alloy): static permittivity 13.6 (film, 77 K, spectral thermal emittance)."], "structure": {"cell": {"a": 5.991, "c": 11.97}, "sites": [["Ga", "8i", 0.2371, 0.2371, 0.3794], ["Sb", "2a", 0, 0, 0], ["Sb", "4d", 0, 0.5, 0.25], ["As", "2b", 0, 0, 0.5]], "relaxed_in": "r²SCAN+rVV10", "starting_structure": "a calculated one from the Open Quantum Materials Database"}, "ground_state": {"method": "r²SCAN+rVV10", "program": "our DFT code", "energy_above_hull_meV_per_atom": 15, "band_gap_eV": 0.51, "band_gap_with_spin_orbit_eV": 0.32, "magnetic_order": "none"}, "notes_on_the_results": {"notes": ["A second learned potential, PET-MAD, gives its own expansion, likewise of a structure that it relaxed, which moves the gap by −24 meV at 0 K and −56 meV at 300 K, with a slope of −0.183 meV/K.", "Halving that mesh moves the shifts at 0 and 300 K by 2 and 1 meV, and the slope by 0.01 meV/K.", "In VASP's runs for the vibrations, the gap between the wave vectors of the ground state's edges is 0.51 eV before any shift."]}, "run_times": {"this_property": ["Our DFT code, r²SCAN single point (8 atoms, 200 k-points): 12 s on 4 vCPUs (AMD EPYC).", "Our DFT code, r²SCAN DFPT permittivity and Born charges with their ground state (8 atoms, 200 k-points, further k-points of its own for the field's response): 71 s on 16 vCPUs (AMD EPYC).", "The learned potential PET-OMAD, relaxation, and quasi-harmonic phonons in supercells (8-atom unit cell): 2.4 min on 4 vCPUs (AMD EPYC).", "Our DFT code, r²SCAN+rVV10 single point, 7 runs (8 atoms, 200 k-points): 8 to 13 s each on 4 vCPUs (AMD EPYC), summing to 73 s.", "Our DFT code, r²SCAN+rVV10 single point with band energies, 10 runs (8 atoms): from 10 s to 40 s (both of those: 147 k-points, bands at 4 k-points) on 4 vCPUs, summing to 2.8 min.", "The learned potential PET-MAD, relaxation, and quasi-harmonic phonons in supercells (8-atom unit cell): 3.0 min on 4 vCPUs (AMD EPYC)."]}}